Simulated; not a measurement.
{"formula": "Tl2VSe2F", "space_group": "P2_1/m", "property": "magnetic ground state among collinear orders", "method": {"name": "r²SCAN", "program": "dft", "known_error": "On insulators without a U in our tests, it told rightly whether a magnet has a net moment or is an antiferromagnet in 124 of 135, missed measured ordered moments by 0.4 μB on average, and gave an order to 9 of 22 that really have none. Its competing phases and elements may have used any of our builds. Put on one zero, their energies agreed within 0.13 meV per atom in nine of ten, but about one magnetic run in fifty ended in another state."}, "notes": ["The moments are spins alone, and a site's is that within a sphere whose radius is about 0.4 of its atom's shortest bond.", "A label such as Se2 counts that element's sites, in the structure's order.", "The values with spin–orbit coupling rest on a further run, with no atom moved and the spins started along c. All the others leave it out."], "caution": "Some of these results are doubtful; see the notes after them.", "structure": {"cell": {"a": 6.348, "b": 3.846, "c": 11.4, "beta": 96.71}, "sites": [["Tl", "2e", 0.084, 0.25, 0.3122], ["Tl", "2e", 0.3501, 0.25, 0.6212], ["V", "2e", 0.7172, 0.25, 0.998], ["Se", "2e", 0.0638, 0.25, 0.8904], ["Se", "2e", 0.4442, 0.25, 0.1389], ["F", "2e", 0.6873, 0.25, 0.5402]], "relaxed_in": "r²SCAN", "starting_structure": "a calculated one, made by putting other elements into a structure from the Materials Project or the Crystallography Open Database and relaxing it with the learned potential PET-OMat"}, "values": {"magnetic_order": "ferromagnetic", "kind_of_order_is_decided_in_this_method": false, "net_moment_μB_per_formula_unit": 2.0, "magnetisation_T": 0.17, "site_moments_μB": {"V": 1.92, "Se2": -0.11, "Se1": -0.09}, "with_spin_orbit": {"sizes_of_spin_moments_μB": {"V": 1.92}, "net_spin_moment_μB_per_formula_unit": 2.0}, "without_it_on_the_same_k_points": {"sizes_of_spin_moments_μB": {"V": 1.92}, "net_spin_moment_μB_per_formula_unit": 2.0}}, "ground_state": {"method": "r²SCAN", "program": "dft", "energy_above_hull_meV_per_atom": 110}, "notes_on_the_results": {"notes": ["By their coarse meshes of k-points, the list's energies can be several meV off.", "The runs in the list of orders had another structure, spin state or filling of the orbitals than the ground state, so their energies don't measure the coupling of its spins.", "The crystal's relaxation began in space group P-3m1 with 6 atoms in the primitive cell, and didn't keep that symmetry.", "The magnetic order is undecided, since an order that lay near or below parallel spins in rougher runs has no final run on this structure. The values are for the lowest that has one.", "This is the lowest state found from 16 collinear starts. The list's distances and energies, per V, are from rougher runs with fewer k-points, on one structure from earlier in the search, far from the final one. With the two compared states relaxed and with the full k-points, the best other state (spins opposed in 1/3 of the pairs at 3.74 Å and all at 11.60 Å) lies 29 meV per V higher. The list leaves out further states, from +1.0 up. In the list, the states at −33, −32 and 0 are metals.", "Parallel spins gain 130 meV per V on leaving the crystal's symmetry, under which the electrons share a degenerate level's orbitals equally. That comes from filling some of those orbitals rather than others, together with the distortion, and mostly from the filling if the atoms hardly move.", "Another order, which lay 33 meV per V below parallel spins in the rougher runs, has no final run on this state's structure. So their lead may be smaller.", "Without a U, the gap in r²SCAN of a compound with moments on an open d shell can be several times too narrow."]}}